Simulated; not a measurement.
{"formula": "HoHTe", "space_group": "P-6m2", "property": "relaxed structure and formation energy", "method": {"name": "r²SCAN", "program": "our DFT code", "known_error": "On compounds of trivalent lanthanides with 4f in the core in our tests, it missed measured volumes by 1.5% and five formation enthalpies by 0.1 eV per atom on average. Its competing phases and elements may have used any of our builds. Put on one zero, their energies agreed within 0.13 meV per atom in nine of ten, but about one magnetic run in fifty ended in another state."}, "notes": ["A learned potential took the relaxation's first steps, and DFT finished it. No distortion of lower symmetry was looked for, except any that an order of spins or orbitals brings, so the crystal may be unstable against one.", "The values with spin–orbit coupling rest on a further run, with no atom moved. All the others leave it out. In our tests on six compounds, our DFT code and VASP differed by 0.01 eV per atom on average in the coupling's effect on the formation energy.", "The hull is built from a list of measured and predicted phases of these elements, in the same method. Most of those were relaxed by a learned potential and then loosely by DFT, which in a few left the potential's cell as it was.", "The formation energy leaves out zero-point energy, which matters with so much hydrogen.", "Our list of phases has no other structure of this formula, so none was compared.", "Ho is calculated as trivalent, with its 4f electrons held in the core, so their moment and levels are left out. Its PAW file is pslibrary's, regenerated with an added f projector that was set by agreement with VASP.", "Holding 4f in the core leaves false steps in formation energy from one lanthanide to the next. The energy above the hull mostly cancels these steps. A frozen 4f shell overstates the lanthanides' contraction. In our r²SCAN tests against measured cells, insulators' volumes were typically 2% too large with Pr or Nd and 1 to 2% too small with Dy to Tm, against 0.5% too large with Y, La or Lu.", "The gap in r²SCAN is typically 20 to 30% too narrow, by our tests.", "With spin–orbit coupling a gap in r²SCAN is usually too narrow, so it needn't be nearer the real one than the gap without.", "Its values with spin–orbit coupling are our DFT code's without it, plus the changes that VASP finds in r²SCAN, since our DFT code can't add it with our PAW files that hold 4f electrons in the core."], "structure": {"cell": {"a": 3.973, "c": 4.197}, "sites": [["Ho", "1a", 0, 0, 0], ["H", "1c", "1/3", "2/3", 0], ["Te", "1f", "2/3", "1/3", 0.5]], "relaxed_in": "r²SCAN", "before_relaxation": {"source": "a calculated one from the Alexandria database", "space_group": "P-6m2", "cell": {"a": 3.976, "c": 4.198}, "sites": [["Ho", "1a", 0, 0, 0], ["H", "1c", "1/3", "2/3", 0], ["Te", "1f", "2/3", "1/3", 0.5]]}}, "values": {"formation_energy_eV_per_atom": -1.332, "energy_above_hull_meV_per_atom": 0, "band_gap_eV": 1.95, "gap_is_direct": true, "least_direct_gap_eV": 1.95, "density_g_per_cm3": 8.49, "volume_Å3_per_atom": 19.13, "magnetic_order_without_4f_moments": "none", "formation_energy_with_spin_orbit_eV_per_atom": -1.321, "band_gap_with_spin_orbit_eV": 1.75, "least_direct_gap_with_spin_orbit_eV": 1.75, "dimensions_of_bonding": 3, "is_polar": false, "nearest_neighbours_Å": {"Ho–H": 2.29, "Ho–Te": 3.11}, "neighbours": {"Ho": "3 H at 2.29 Å and 6 Te at 3.11 Å", "H": "3 Ho at 2.29 Å", "Te": "6 Ho at 3.11 Å"}, "shortest_distances_of_other_pairs_Å": {"Ho–Ho": 3.97}, "lowest_mixture_of_other_formulas": [{"formula": "Ho2Te3", "space_group": "Fddd", "share_of_atoms": 0.556, "formation_energy_eV_per_atom": -1.674, "structure_is_from": "the Materials Project"}, {"formula": "HoH3", "space_group": "P-3c1", "share_of_atoms": 0.444, "formation_energy_eV_per_atom": -0.728, "structure_is_from": "the Materials Project"}], "energy_above_that_mixture_meV_per_atom": -78}, "notes_on_the_results": {"notes": ["Through its 3 H and 6 Te, Ho shares faces with 8 Ho, and corners with 12 Ho.", "The formation energy is relative to hcp Ho (taken without spin, though weak 5d moments would lower that metal by about 20 meV per atom in r²SCAN with 4f frozen), H₂ molecules and trigonal Te.", "The relaxed crystal is itself among the listed phases, one built by analogy with a form of HoHSe.", "No moments survive from a start with parallel spins.", "The band gap is direct, at A.", "In VASP's r²SCAN, the gap with spin–orbit coupling is 1.74 eV, against 1.94 eV without it. Its band edges weren't searched for again with spin–orbit coupling, so its gap with that may be too wide."]}, "run_times": {"relaxation_and_ground_state": ["The learned potential PET-OMat, first guess at the structure, which DFT may not use (3 atoms): 6 s on 4 vCPUs (AMD EPYC).", "Our DFT code, r²SCAN single point, 2 runs (3 atoms): 3 s (900 k-points) and 8 s (6×6×6 k-mesh, spin-polarised) on 4 vCPUs.", "Our DFT code, r²SCAN relaxation (3 atoms, 6×6×6 k-mesh, 5 steps): 6 s on 4 vCPUs (Intel Xeon).", "Our DFT code, r²SCAN single point with band energies, 2 runs (3 atoms, 6×6×6 k-mesh): 5 s (bands at 13 k-points) and 7 s (bands at 117 k-points) on 4 vCPUs (Intel Xeon)."]}}